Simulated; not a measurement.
{"formula": "Hf6Ru7Ga16", "space_group": "Fm-3m", "property": "Raman spectrum", "method": {"name": "harmonic modes at Γ, from force constants by perturbation theory in r²SCAN", "program": "The DFT code, with our own scripts for the modes and their symmetries", "known_error": "In our tests on 8 metals, half of 23 measured Raman lines were met within 2.1%, but three were 13 to 15% off; none of those crystals had an imaginary mode at Γ."}, "notes": ["The lines' areas aren't calculated.", "The k-points can move a metal's low modes far: in our tests a denser mesh raised one by half in one metal, and made a large imaginary one real in another.", "The values leave out spin–orbit coupling."], "caution": "Some of these results are doubtful; see the notes after them.", "structure": {"cell": {"a": 12.26}, "sites": [["Hf", "24e", 0.2852, 0, 0], ["Ru", "4a", 0, 0, 0], ["Ru", "24d", 0, 0.25, 0.25], ["Ga", "32f", 0.1235, 0.1235, 0.1235], ["Ga", "32f", 0.345, 0.345, 0.345]], "relaxed_in": "r²SCAN", "starting_structure": "a calculated one from the Open Quantum Materials Database"}, "values": {"lines_allowed_by_symmetry": 11, "strongest_line_cm-1": null, "strongest_line_percent_of_area": null, "strongest_line_efficiency_1e-9_per_cm_per_sr": null, "total_efficiency_1e-9_per_cm_per_sr": null, "lines": [{"frequency_cm-1": 53, "symmetry": "Eg", "kinetic_energy_and_motion": "Hf 89%"}, {"frequency_cm-1": 65, "symmetry": "A1g", "kinetic_energy_and_motion": "Hf 84%, Ga 16%"}, {"frequency_cm-1": 68, "symmetry": "T2g", "kinetic_energy_and_motion": "Hf 68%, Ga 32%"}, {"frequency_cm-1": 133, "symmetry": "T2g", "kinetic_energy_and_motion": "Ga 89%"}, {"frequency_cm-1": 150, "symmetry": "A1g", "kinetic_energy_and_motion": "Ga 85%, Hf 15%"}, {"frequency_cm-1": 162, "symmetry": "T2g", "kinetic_energy_and_motion": "Ga 88%"}, {"frequency_cm-1": 187, "symmetry": "Eg", "kinetic_energy_and_motion": "Ga 89%"}, {"frequency_cm-1": 190, "symmetry": "A1g", "kinetic_energy_and_motion": "Ga 99%"}, {"frequency_cm-1": 192, "symmetry": "T2g", "kinetic_energy_and_motion": "Ga 95%"}, {"frequency_cm-1": 236, "symmetry": "Eg", "kinetic_energy_and_motion": "Ga 100%"}, {"frequency_cm-1": 240, "symmetry": "T2g", "kinetic_energy_and_motion": "Ga 96%"}], "optical_modes_by_where_symmetry_allows_them": {"Raman": "3A1g + 3Eg + 5T2g", "infrared": "9T1u", "neither Raman nor infrared": "3A2u + 3Eu + 3T1g + 5T2u"}}, "ground_state": {"method": "r²SCAN", "program": "dft", "energy_above_hull_meV_per_atom": 94, "magnetic_order": "none"}, "notes_on_the_results": {"notes": ["In r²SCAN the crystal has no gap, so any laser would be in resonance.", "An imaginary frequency means that in r²SCAN the crystal would distort along that vibration. Moving the atoms along the vibration at 44i cm⁻¹ would lower the space group to I4mm, R3m or Imm2, or further, depending on how its components are combined.", "An imaginary mode, T1u at 44i cm⁻¹, isn't Raman-active, and so isn't among the lines.", "Its harmonic spectrum, by frozen waves, has a mode of 47i cm⁻¹ at X, so the crystal may distort at 0 K, and all of this is for the undistorted structure."]}, "run_times": {"this_property": ["r²SCAN DFPT Γ-point phonons with their ground state (29 atoms, 6×6×6 k-mesh): 53 min on 32 vCPUs (AMD EPYC)."]}}